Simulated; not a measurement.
{"material": "amorphous Nd₀.₆Ta₀.₄O₁.₁₆N₀.₅ on GaN", "family": "amorphous insulators on GaN and silicon carbide", "design": {"channel": "GaN", "host": "Nd", "guest": "Ta", "share": 0.4, "nitrogen": 0.3}, "what": "one periodic stack of amorphous Nd₀.₆Ta₀.₄O₁.₁₆N₀.₅ and GaN(0001), with two interfaces", "formula": "Ga120Nd24Ta16H18N142O52", "method": "Quenched from the melt with the learned potential PET-MAD, and partly relaxed in r²SCAN (our DFT code) with the channel's inner planes held. The barriers use this stack's line-up, HSE06 edges for the channel, and dielectric-dependent PBE0 edges for the vibrating glass. The channel is two mirrored halves, whose backs are capped with hydrogen and face each other across a gap.", "check_against_measurements": {"summary": "Barriers for holes were compared with 18 photoemission values from three groups, mostly of simple oxides on GaN. A change of insulator within one group's values was 0.63 eV off, against 1.03 eV for predicting no change, but among the metal oxides alone it was hardly better than predicting no change. Barriers for electrons failed the same check (1.6 eV off, no better than no change), and oxynitrides, the interface's own dipole and the other properties are unchecked.", "properties": {"barrier for holes": {"bar": "missed, with an error in a change of 0.63 eV, where 0.5 was allowed and predicting no change gives 1.03", "least_change_taken_as_resolved": "0.65 eV"}}, "failed": {"barrier for electrons": "an error in a change of 1.63 eV, against a bar of 0.50 and 1.60 for predicting no change"}}, "known_limit": "Against 12 measured cases on GaN and SiC, ten of this method's conduction edges were within about 0.8 eV, as often high as low. MgO's was about 3 eV too low, and that of an oxide of Al and Ti 1.5 eV too high. So a change in the barrier for electrons between insulators was no better than predicting none. Where our DFT code holds a lanthanide's 4f shell in the core, it uses pslibrary's PAW files with an added f projector. That projector was set by agreement with VASP, so a repeat in VASP isn't wholly independent.", "caveats": ["The learned potential treated Nd as La. DFT has Nd with its 4f shell in the core, so the edges leave out any 4f levels.", "By our own rule, a cell is partly crystallised if its cations' strongest Bragg peak is over half a perfect crystal's. Glassy ones have 0.15 to 0.4 of it, and some lie between.", "The hybrid's gaps of these glasses can miss those of real films by about 2 eV either way. Silica's is 9.9 eV against a measured 8.9 (Afanas'ev and Stesmans, 2000), and MgO's barriers on GaN are 2.3 eV for holes and 0.1 for electrons, against a measured 1.2 and 2.8 (Supardan and colleagues, 2019)."], "quench_ps": 13.8, "partly_crystallised": false, "strongest_bragg_peak_of_the_cations": 0.216, "barriers_ev": {"electrons": 1.159, "holes": -0.127}, "r2scan_gap_at_one_k_point_ev": 1.652, "largest_force_left_ev_angstrom": 0.703, "structure_from_learned_potential": {"lattice_angstrom": [[9.567, 5.524, 0.0], [-9.567, 5.524, 0.0], [0.0, 0.0, 48.455]], "sites_fractional": [["Ga", 0.0012, 0.4973, 0.5799], ["Ga", 0.1631, 0.8348, 0.5824], ["Ga", 0.9943, 0.0027, 0.5766], ["Ga", 0.1605, 0.3301, 0.5789], ["Ga", 0.3323, 0.6656, 0.5797], ["Ga", 0.3334, 0.1675, 0.5804], ["Ga", 0.4959, 0.4975, 0.5782], ["Ga", 0.6658, 0.8355, 0.5785], ["Ga", 0.4956, 0.9937, 0.5788], ["Ga", 0.6674, 0.3447, 0.5792], ["Ga", 0.8368, 0.669, 0.5678], ["Ga", 0.8292, 0.1665, 0.5793], ["N", 0.1658, 0.6691, 0.5676], ["N", 0.3295, 0.9974, 0.5671], ["N", 0.1662, 0.1665, 0.5657], ["N", 0.3293, 0.4987, 0.5661], ["N", 0.4974, 0.8294, 0.5651], ["N", 0.4973, 0.3331, 0.5653], ["N", 0.6663, 0.6668, 0.5651], ["N", 0.828, 0.0011, 0.5642], ["N", 0.6613, 0.1696, 0.5672], ["N", 0.8385, 0.5017, 0.5645], ["N", 0.0029, 0.8382, 0.5648], ["N", 0.9958, 0.3314, 0.5651], ["Ga", 0.1668, 0.6674, 0.5265], ["Ga", 0.3328, 0.9998, 0.5263], ["Ga", 0.1679, 0.1677, 0.5255], ["Ga", 0.3321, 0.4999, 0.5256], ["Ga", 0.4991, 0.8328, 0.5252], ["Ga", 0.4992, 0.3325, 0.5254], ["Ga", 0.6636, 0.6668, 0.5241], ["Ga", 0.8324, 0.0006, 0.5247], ["Ga", 0.6659, 0.1666, 0.5261], ["Ga", 0.8341, 0.4966, 0.5239], ["Ga", 0.0043, 0.8372, 0.524], ["Ga", 0.9996, 0.3327, 0.5254], ["N", 0.0, 0.5, 0.5122], ["N", 0.1667, 0.8333, 0.5122], ["N", 0.0, 0.0, 0.5122], ["N", 0.1667, 0.3333, 0.5122], ["N", 0.3333, 0.6667, 0.5122], ["N", 0.3333, 0.1667, 0.5122], ["N", 0.5, 0.5, 0.5122], ["N", 0.6667, 0.8333, 0.5122], ["N", 0.5, 0.0, 0.5122], ["N", 0.6667, 0.3333, 0.5122], ["N", 0.8333, 0.6667, 0.5122], ["N", 0.8333, 0.1667, 0.5122], ["Ga", 0.0, 0.5, 0.4718], ["Ga", 0.1667, 0.8333, 0.4718], ["Ga", 0.0, 0.0, 0.4718], ["Ga", 0.1667, 0.3333, 0.4718], ["Ga", 0.3333, 0.6667, 0.4718], ["Ga", 0.3333, 0.1667, 0.4718], ["Ga", 0.5, 0.5, 0.4718], ["Ga", 0.6667, 0.8333, 0.4718], ["Ga", 0.5, 0.0, 0.4718], ["Ga", 0.6667, 0.3333, 0.4718], ["Ga", 0.8333, 0.6667, 0.4718], ["Ga", 0.8333, 0.1667, 0.4718], ["N", 0.1667, 0.6667, 0.4586], ["N", 0.3333, 1.0, 0.4586], ["N", 0.1667, 0.1667, 0.4586], ["N", 0.3333, 0.5, 0.4586], ["N", 0.5, 0.8333, 0.4586], ["N", 0.5, 0.3333, 0.4586], ["N", 0.6667, 0.6667, 0.4586], ["N", 0.8333, 1.0, 0.4586], ["N", 0.6667, 0.1667, 0.4586], ["N", 0.8333, 0.5, 0.4586], ["N", 0.0, 0.8333, 0.4586], ["N", 1.0, 0.3333, 0.4586], ["Ga", 0.1667, 0.6667, 0.4182], ["Ga", 0.3333, 1.0, 0.4182], ["Ga", 0.1667, 0.1667, 0.4182], ["Ga", 0.3333, 0.5, 0.4182], ["Ga", 0.5, 0.8333, 0.4182], ["Ga", 0.5, 0.3333, 0.4182], ["Ga", 0.6667, 0.6667, 0.4182], ["Ga", 0.8333, 1.0, 0.4182], ["Ga", 0.6667, 0.1667, 0.4182], ["Ga", 0.8333, 0.5, 0.4182], ["Ga", 0.0, 0.8333, 0.4182], ["Ga", 1.0, 0.3333, 0.4182], ["N", 0.0, 0.5, 0.405], ["N", 0.1667, 0.8333, 0.405], ["N", 0.0, 0.0, 0.405], ["N", 0.1667, 0.3333, 0.405], ["N", 0.3333, 0.6667, 0.405], ["N", 0.3333, 0.1667, 0.405], ["N", 0.5, 0.5, 0.405], ["N", 0.6667, 0.8333, 0.405], ["N", 0.5, 0.0, 0.405], ["N", 0.6667, 0.3333, 0.405], ["N", 0.8333, 0.6667, 0.405], ["N", 0.8333, 0.1667, 0.405], ["Ga", 0.0, 0.5, 0.3646], ["Ga", 0.1667, 0.8333, 0.3646], ["Ga", 0.0, 0.0, 0.3646], ["Ga", 0.1667, 0.3333, 0.3646], ["Ga", 0.3333, 0.6667, 0.3646], ["Ga", 0.3333, 0.1667, 0.3646], ["Ga", 0.5, 0.5, 0.3646], ["Ga", 0.6667, 0.8333, 0.3646], ["Ga", 0.5, 0.0, 0.3646], ["Ga", 0.6667, 0.3333, 0.3646], ["Ga", 0.8333, 0.6667, 0.3646], ["Ga", 0.8333, 0.1667, 0.3646], ["N", 0.1667, 0.6667, 0.3514], ["N", 0.3333, 1.0, 0.3514], ["N", 0.1667, 0.1667, 0.3514], ["N", 0.3333, 0.5, 0.3514], ["N", 0.5, 0.8333, 0.3514], ["N", 0.5, 0.3333, 0.3514], ["N", 0.6667, 0.6667, 0.3514], ["N", 0.8333, 1.0, 0.3514], ["N", 0.6667, 0.1667, 0.3514], ["N", 0.8333, 0.5, 0.3514], ["N", 0.0, 0.8333, 0.3514], ["N", 1.0, 0.3333, 0.3514], ["H", 0.3333, 1.0, 0.3304], ["H", 0.1667, 0.1667, 0.3304], ["H", 0.3333, 0.5, 0.3304], ["H", 0.5, 0.8333, 0.3304], ["H", 0.6667, 0.6667, 0.3304], ["H", 0.6667, 0.1667, 0.3304], ["H", 0.8333, 0.5, 0.3304], ["H", 0.0, 0.8333, 0.3304], ["H", 1.0, 0.3333, 0.3304], ["Ga", 1.0, 0.4996, 0.9993], ["Ga", 0.1696, 0.8316, 0.0087], ["Ga", 0.0009, 0.0014, 0.0018], ["Ga", 0.1681, 0.3337, 0.0002], ["Ga", 0.3356, 0.6671, 0.998], ["Ga", 0.326, 0.1634, 0.9967], ["Ga", 0.4991, 0.4994, 0.0063], ["Ga", 0.6736, 0.8352, 0.9976], ["Ga", 0.5028, 0.9953, 0.0002], ["Ga", 0.6644, 0.3297, 0.9979], ["Ga", 0.8354, 0.664, 0.0004], ["Ga", 0.8394, 0.1669, 0.0018], ["N", 0.1685, 0.6641, 0.014], ["N", 0.3367, 0.002, 0.013], ["N", 0.1684, 0.1663, 0.0136], ["N", 0.3348, 0.5034, 0.0139], ["N", 0.5041, 0.8305, 0.0123], ["N", 0.496, 0.3289, 0.012], ["N", 0.6685, 0.6666, 0.0128], ["N", 0.8338, 0.9977, 0.0144], ["N", 0.6681, 0.165, 0.0127], ["N", 0.8301, 0.4952, 0.0127], ["N", 0.0016, 0.8325, 0.0138], ["N", 0.0038, 0.3365, 0.0137], ["Ga", 0.1669, 0.6637, 0.0546], ["Ga", 0.3362, 0.0029, 0.0543], ["Ga", 0.1676, 0.1671, 0.0536], ["Ga", 0.3321, 0.5006, 0.0543], ["Ga", 0.5008, 0.8326, 0.0529], ["Ga", 0.4997, 0.3311, 0.0536], ["Ga", 0.668, 0.6686, 0.054], ["Ga", 0.8328, 0.9996, 0.0541], ["Ga", 0.6673, 0.1668, 0.0533], ["Ga", 0.8328, 0.4987, 0.0532], ["Ga", 0.9986, 0.8335, 0.0548], ["Ga", 0.0007, 0.3338, 0.0538], ["N", 0.0, 0.5, 0.0668], ["N", 0.1667, 0.8333, 0.0668], ["N", 0.0, 0.0, 0.0668], ["N", 0.1667, 0.3333, 0.0668], ["N", 0.3333, 0.6667, 0.0668], ["N", 0.3333, 0.1667, 0.0668], ["N", 0.5, 0.5, 0.0668], ["N", 0.6667, 0.8333, 0.0668], ["N", 0.5, 0.0, 0.0668], ["N", 0.6667, 0.3333, 0.0668], ["N", 0.8333, 0.6667, 0.0668], ["N", 0.8333, 0.1667, 0.0668], ["Ga", 0.0, 0.5, 0.1072], ["Ga", 0.1667, 0.8333, 0.1072], ["Ga", 0.0, 0.0, 0.1072], ["Ga", 0.1667, 0.3333, 0.1072], ["Ga", 0.3333, 0.6667, 0.1072], ["Ga", 0.3333, 0.1667, 0.1072], ["Ga", 0.5, 0.5, 0.1072], ["Ga", 0.6667, 0.8333, 0.1072], ["Ga", 0.5, 0.0, 0.1072], ["Ga", 0.6667, 0.3333, 0.1072], ["Ga", 0.8333, 0.6667, 0.1072], ["Ga", 0.8333, 0.1667, 0.1072], ["N", 0.1667, 0.6667, 0.1204], ["N", 0.3333, 1.0, 0.1204], ["N", 0.1667, 0.1667, 0.1204], ["N", 0.3333, 0.5, 0.1204], ["N", 0.5, 0.8333, 0.1204], ["N", 0.5, 0.3333, 0.1204], ["N", 0.6667, 0.6667, 0.1204], ["N", 0.8333, 1.0, 0.1204], ["N", 0.6667, 0.1667, 0.1204], ["N", 0.8333, 0.5, 0.1204], ["N", 0.0, 0.8333, 0.1204], ["N", 1.0, 0.3333, 0.1204], ["Ga", 0.1667, 0.6667, 0.1608], ["Ga", 0.3333, 1.0, 0.1608], ["Ga", 0.1667, 0.1667, 0.1608], ["Ga", 0.3333, 0.5, 0.1608], ["Ga", 0.5, 0.8333, 0.1608], ["Ga", 0.5, 0.3333, 0.1608], ["Ga", 0.6667, 0.6667, 0.1608], ["Ga", 0.8333, 1.0, 0.1608], ["Ga", 0.6667, 0.1667, 0.1608], ["Ga", 0.8333, 0.5, 0.1608], ["Ga", 0.0, 0.8333, 0.1608], ["Ga", 1.0, 0.3333, 0.1608], ["N", 0.0, 0.5, 0.174], ["N", 0.1667, 0.8333, 0.174], ["N", 0.0, 0.0, 0.174], ["N", 0.1667, 0.3333, 0.174], ["N", 0.3333, 0.6667, 0.174], ["N", 0.3333, 0.1667, 0.174], ["N", 0.5, 0.5, 0.174], ["N", 0.6667, 0.8333, 0.174], ["N", 0.5, 0.0, 0.174], ["N", 0.6667, 0.3333, 0.174], ["N", 0.8333, 0.6667, 0.174], ["N", 0.8333, 0.1667, 0.174], ["Ga", 0.0, 0.5, 0.2144], ["Ga", 0.1667, 0.8333, 0.2144], ["Ga", 0.0, 0.0, 0.2144], ["Ga", 0.1667, 0.3333, 0.2144], ["Ga", 0.3333, 0.6667, 0.2144], ["Ga", 0.3333, 0.1667, 0.2144], ["Ga", 0.5, 0.5, 0.2144], ["Ga", 0.6667, 0.8333, 0.2144], ["Ga", 0.5, 0.0, 0.2144], ["Ga", 0.6667, 0.3333, 0.2144], ["Ga", 0.8333, 0.6667, 0.2144], ["Ga", 0.8333, 0.1667, 0.2144], ["N", 0.1667, 0.6667, 0.2276], ["N", 0.3333, 1.0, 0.2276], ["N", 0.1667, 0.1667, 0.2276], ["N", 0.3333, 0.5, 0.2276], ["N", 0.5, 0.8333, 0.2276], ["N", 0.5, 0.3333, 0.2276], ["N", 0.6667, 0.6667, 0.2276], ["N", 0.8333, 1.0, 0.2276], ["N", 0.6667, 0.1667, 0.2276], ["N", 0.8333, 0.5, 0.2276], ["N", 0.0, 0.8333, 0.2276], ["N", 1.0, 0.3333, 0.2276], ["H", 0.3333, 1.0, 0.2487], ["H", 0.1667, 0.1667, 0.2487], ["H", 0.3333, 0.5, 0.2487], ["H", 0.5, 0.8333, 0.2487], ["H", 0.6667, 0.6667, 0.2487], ["H", 0.6667, 0.1667, 0.2487], ["H", 0.8333, 0.5, 0.2487], ["H", 0.0, 0.8333, 0.2487], ["H", 1.0, 0.3333, 0.2487], ["N", 0.6688, 0.8378, 0.6174], ["O", 0.0067, 0.481, 0.6177], ["Nd", 0.6911, 0.7682, 0.6968], ["O", 0.655, 0.2356, 0.7339], ["Ta", 0.7425, 0.6722, 0.9315], ["O", 0.3756, 0.8298, 0.6678], ["O", 0.9208, 0.8268, 0.8537], ["Nd", 0.5388, 0.7766, 0.7648], ["O", 0.9855, 0.1576, 0.6586], ["O", 0.538, 0.4113, 0.7129], ["Ta", 0.4823, 0.1365, 0.9443], ["O", 0.8423, 0.2024, 0.7779], ["N", 0.5464, 0.5761, 0.9272], ["O", 0.0327, 0.6231, 0.6942], ["Ta", 0.9639, 0.9742, 0.8806], ["O", 0.8597, 0.5327, 0.7489], ["O", 0.3602, 0.278, 0.8745], ["O", 0.1441, 0.4608, 0.6633], ["O", 0.3752, 0.7312, 0.7331], ["Nd", 0.1466, 0.038, 0.6444], ["Nd", 0.3343, 0.4398, 0.6472], ["O", 0.8383, 0.5566, 0.8462], ["N", 0.9074, 0.0851, 0.8597], ["N", 0.6378, 0.2975, 0.9591], ["Nd", 0.9196, 0.0889, 0.8087], ["O", 0.1532, 0.7959, 0.7549], ["Nd", 0.8602, 0.4379, 0.8009], ["O", 0.006, 0.0036, 0.9638], ["O", 0.1048, 0.5338, 0.7831], ["Nd", 0.1177, 0.5778, 0.7333], ["O", 0.8002, 0.5623, 0.9115], ["Ta", 0.8224, 0.9976, 0.639], ["N", 0.6726, 0.9795, 0.7317], ["N", 0.5135, 0.2015, 0.8443], ["Nd", 0.4621, 0.9601, 0.7105], ["N", 0.4817, 0.1278, 0.9036], ["Nd", 0.302, 0.3512, 0.9268], ["O", 0.03, 0.1298, 0.9124], ["O", 0.182, 0.3138, 0.8268], ["Ta", 0.2295, 0.8381, 0.7903], ["O", 0.8414, 0.3292, 0.6627], ["O", 0.3248, 0.9335, 0.8514], ["N", 0.5898, 0.5814, 0.8484], ["Nd", 0.6739, 0.0837, 0.8739], ["O", 0.8741, 0.1696, 0.9642], ["Nd", 0.0924, 0.7423, 0.861], ["O", 0.9339, 0.3205, 0.7217], ["Ta", 0.7834, 0.177, 0.7411], ["N", 0.4074, 0.8545, 0.7973], ["Ta", 0.2438, 0.1174, 0.7664], ["Ta", 0.1644, 0.5972, 0.9373], ["Nd", 0.7974, 0.4445, 0.699], ["O", 0.7347, 0.0554, 0.9191], ["O", 0.3577, 0.3078, 0.7765], ["O", 0.5163, 0.6747, 0.6629], ["Ta", 0.3542, 0.0986, 0.8735], ["O", 0.6924, 0.7037, 0.7427], ["N", 0.0083, 0.5137, 0.9607], ["Nd", 0.6197, 0.19, 0.6387], ["O", 0.4866, 0.9834, 0.9611], ["O", 0.3307, 0.167, 0.6181], ["Nd", 0.601, 0.4075, 0.758], ["O", 0.212, 0.3473, 0.9644], ["O", 0.967, 0.9887, 0.6141], ["N", 0.1524, 0.987, 0.8863], ["N", 0.3183, 0.1049, 0.7301], ["N", 0.5058, 0.1619, 0.6816], ["Nd", 0.0432, 0.329, 0.8712], ["Nd", 0.7319, 0.6357, 0.6325], ["O", 0.9726, 0.3485, 0.826], ["Ta", 0.1823, 0.4832, 0.8136], ["O", 0.7643, 0.8314, 0.8069], ["O", 0.6886, 0.3965, 0.6158], ["N", 0.3249, 0.6703, 0.9594], ["O", 0.7332, 0.5909, 0.6754], ["O", 0.2782, 0.2382, 0.6747], ["Nd", 0.1439, 0.6677, 0.6511], ["O", 0.1601, 0.7432, 0.9166], ["Nd", 0.8373, 0.3244, 0.9343], ["O", 0.8609, 0.874, 0.6628], ["Nd", 0.4676, 0.7552, 0.8396], ["N", 0.3163, 0.1321, 0.957], ["O", 0.8316, 0.3222, 0.8859], ["Nd", 0.1085, 0.9127, 0.9349], ["N", 0.8505, 0.8572, 0.912], ["Ta", 0.9841, 0.3183, 0.642], ["O", 0.1573, 0.4568, 0.9127], ["O", 0.1458, 0.3254, 0.6167], ["Nd", 0.6586, 0.4265, 0.8772], ["Nd", 0.8978, 0.7632, 0.7659], ["O", 0.3443, 0.6718, 0.6189], ["O", 0.3791, 0.5655, 0.8037], ["Nd", 0.5221, 0.8041, 0.9285], ["Ta", 0.8623, 0.0182, 0.9407], ["O", 0.5252, 0.8467, 0.882], ["O", 0.6317, 0.0271, 0.827], ["N", 0.7209, 0.5612, 0.7964], ["N", 0.3085, 0.0384, 0.7956], ["Ta", 0.7583, 0.6742, 0.8289], ["O", 0.5109, 0.5152, 0.6156], ["N", 0.8289, 0.1633, 0.6182], ["O", 0.6103, 0.2352, 0.7907], ["N", 0.0492, 0.0292, 0.7728], ["Ta", 0.5025, 0.0836, 0.8134], ["Ta", 0.5007, 0.8161, 0.6407], ["O", 0.6636, 0.9672, 0.6635], ["O", 0.1276, 0.8298, 0.6201], ["O", 0.8533, 0.688, 0.9632], ["O", 0.0657, 0.741, 0.812], ["Ta", 0.4058, 0.2327, 0.6998], ["Nd", 0.4155, 0.3738, 0.8245], ["N", 0.7112, 0.8531, 0.959], ["O", 0.4958, 0.9655, 0.6169], ["N", 0.2115, 0.5935, 0.8449]]}, "structure_after_r2scan": {"lattice_angstrom": [[9.567, 5.524, 0.0], [-9.567, 5.524, 0.0], [0.0, 0.0, 48.455]], "sites_fractional": [["Ga", 0.0006, 0.4975, 0.5812], ["Ga", 0.1629, 0.8352, 0.5836], ["Ga", 0.9946, 0.0036, 0.577], ["Ga", 0.1603, 0.3308, 0.5801], ["Ga", 0.3315, 0.6655, 0.5805], ["Ga", 0.3315, 0.1675, 0.5808], ["Ga", 0.4931, 0.4954, 0.5792], ["Ga", 0.6653, 0.8354, 0.5793], ["Ga", 0.496, 0.9948, 0.58], ["Ga", 0.6643, 0.3421, 0.581], ["Ga", 0.835, 0.6677, 0.5698], ["Ga", 0.8286, 0.1677, 0.5803], ["N", 0.1648, 0.6691, 0.5681], ["N", 0.3293, 0.9972, 0.5676], ["N", 0.1653, 0.1677, 0.5658], ["N", 0.3282, 0.4992, 0.5663], ["N", 0.4966, 0.8301, 0.5657], ["N", 0.4966, 0.3328, 0.5657], ["N", 0.6646, 0.6654, 0.5658], ["N", 0.8279, 0.0019, 0.5647], ["N", 0.6606, 0.1692, 0.5675], ["N", 0.8364, 0.5003, 0.5657], ["N", 0.0015, 0.8372, 0.5656], ["N", 0.9959, 0.3326, 0.5658], ["Ga", 0.1666, 0.6675, 0.527], ["Ga", 0.3329, 0.9997, 0.5268], ["Ga", 0.1678, 0.1683, 0.5258], ["Ga", 0.3318, 0.4999, 0.5261], ["Ga", 0.4989, 0.8329, 0.5258], ["Ga", 0.4993, 0.3326, 0.5259], ["Ga", 0.6637, 0.6666, 0.5247], ["Ga", 0.8323, 0.0009, 0.5252], ["Ga", 0.6657, 0.1667, 0.5266], ["Ga", 0.8339, 0.4967, 0.5249], ["Ga", 0.0038, 0.8367, 0.5248], ["Ga", 0.9996, 0.3328, 0.526], ["N", 0.0, 0.5, 0.5122], ["N", 0.1667, 0.8333, 0.5122], ["N", 0.0, 0.0, 0.5122], ["N", 0.1667, 0.3333, 0.5122], ["N", 0.3333, 0.6667, 0.5122], ["N", 0.3333, 0.1667, 0.5122], ["N", 0.5, 0.5, 0.5122], ["N", 0.6667, 0.8333, 0.5122], ["N", 0.5, 0.0, 0.5122], ["N", 0.6667, 0.3333, 0.5122], ["N", 0.8333, 0.6667, 0.5122], ["N", 0.8333, 0.1667, 0.5122], ["Ga", 0.0, 0.5, 0.4718], ["Ga", 0.1667, 0.8333, 0.4718], ["Ga", 0.0, 0.0, 0.4718], ["Ga", 0.1667, 0.3333, 0.4718], ["Ga", 0.3333, 0.6667, 0.4718], ["Ga", 0.3333, 0.1667, 0.4718], ["Ga", 0.5, 0.5, 0.4718], ["Ga", 0.6667, 0.8333, 0.4718], ["Ga", 0.5, 0.0, 0.4718], ["Ga", 0.6667, 0.3333, 0.4718], ["Ga", 0.8333, 0.6667, 0.4718], ["Ga", 0.8333, 0.1667, 0.4718], ["N", 0.1667, 0.6667, 0.4586], ["N", 0.3333, 1.0, 0.4586], ["N", 0.1667, 0.1667, 0.4586], ["N", 0.3333, 0.5, 0.4586], ["N", 0.5, 0.8333, 0.4586], ["N", 0.5, 0.3333, 0.4586], ["N", 0.6667, 0.6667, 0.4586], ["N", 0.8333, 1.0, 0.4586], ["N", 0.6667, 0.1667, 0.4586], ["N", 0.8333, 0.5, 0.4586], ["N", 0.0, 0.8333, 0.4586], ["N", 1.0, 0.3333, 0.4586], ["Ga", 0.1667, 0.6667, 0.4182], ["Ga", 0.3333, 1.0, 0.4182], ["Ga", 0.1667, 0.1667, 0.4182], ["Ga", 0.3333, 0.5, 0.4182], ["Ga", 0.5, 0.8333, 0.4182], ["Ga", 0.5, 0.3333, 0.4182], ["Ga", 0.6667, 0.6667, 0.4182], ["Ga", 0.8333, 1.0, 0.4182], ["Ga", 0.6667, 0.1667, 0.4182], ["Ga", 0.8333, 0.5, 0.4182], ["Ga", 0.0, 0.8333, 0.4182], ["Ga", 1.0, 0.3333, 0.4182], ["N", 0.0, 0.5, 0.405], ["N", 0.1667, 0.8333, 0.405], ["N", 0.0, 0.0, 0.405], ["N", 0.1667, 0.3333, 0.405], ["N", 0.3333, 0.6667, 0.405], ["N", 0.3333, 0.1667, 0.405], ["N", 0.5, 0.5, 0.405], ["N", 0.6667, 0.8333, 0.405], ["N", 0.5, 0.0, 0.405], ["N", 0.6667, 0.3333, 0.405], ["N", 0.8333, 0.6667, 0.405], ["N", 0.8333, 0.1667, 0.405], ["Ga", 0.0, 0.5, 0.3646], ["Ga", 0.1667, 0.8333, 0.3646], ["Ga", 0.0, 0.0, 0.3646], ["Ga", 0.1667, 0.3333, 0.3646], ["Ga", 0.3333, 0.6667, 0.3646], ["Ga", 0.3333, 0.1667, 0.3646], ["Ga", 0.5, 0.5, 0.3646], ["Ga", 0.6667, 0.8333, 0.3646], ["Ga", 0.5, 0.0, 0.3646], ["Ga", 0.6667, 0.3333, 0.3646], ["Ga", 0.8333, 0.6667, 0.3646], ["Ga", 0.8333, 0.1667, 0.3646], ["N", 0.1667, 0.6667, 0.3514], ["N", 0.3333, 1.0, 0.3514], ["N", 0.1667, 0.1667, 0.3514], ["N", 0.3333, 0.5, 0.3514], ["N", 0.5, 0.8333, 0.3514], ["N", 0.5, 0.3333, 0.3514], ["N", 0.6667, 0.6667, 0.3514], ["N", 0.8333, 1.0, 0.3514], ["N", 0.6667, 0.1667, 0.3514], ["N", 0.8333, 0.5, 0.3514], ["N", 0.0, 0.8333, 0.3514], ["N", 1.0, 0.3333, 0.3514], ["H", 0.3333, 1.0, 0.3304], ["H", 0.1667, 0.1667, 0.3304], ["H", 0.3333, 0.5, 0.3304], ["H", 0.5, 0.8333, 0.3304], ["H", 0.6667, 0.6667, 0.3304], ["H", 0.6667, 0.1667, 0.3304], ["H", 0.8333, 0.5, 0.3304], ["H", 0.0, 0.8333, 0.3304], ["H", 1.0, 0.3333, 0.3304], ["Ga", 0.0016, 0.4994, 0.9979], ["Ga", 0.1706, 0.835, 0.0076], ["Ga", 0.001, 0.0013, 0.0005], ["Ga", 0.1806, 0.3365, 0.9992], ["Ga", 0.335, 0.6702, 0.9972], ["Ga", 0.325, 0.164, 0.9956], ["Ga", 0.488, 0.492, 0.002], ["Ga", 0.6744, 0.8342, 0.9963], ["Ga", 0.5056, 0.9962, 0.0009], ["Ga", 0.6626, 0.3285, 0.9979], ["Ga", 0.8341, 0.6636, 0.9995], ["Ga", 0.8428, 0.1684, 0.0008], ["N", 0.1675, 0.6658, 0.0133], ["N", 0.3394, 0.0025, 0.0134], ["N", 0.1673, 0.1641, 0.0136], ["N", 0.3347, 0.5097, 0.0145], ["N", 0.5054, 0.8303, 0.0122], ["N", 0.4948, 0.3279, 0.0119], ["N", 0.6634, 0.661, 0.0114], ["N", 0.8344, 0.9979, 0.0137], ["N", 0.6721, 0.1666, 0.0128], ["N", 0.8317, 0.4953, 0.0121], ["N", 0.0007, 0.8328, 0.0135], ["N", 0.0107, 0.3376, 0.0124], ["Ga", 0.1669, 0.664, 0.0538], ["Ga", 0.3363, 0.0031, 0.0539], ["Ga", 0.1675, 0.1668, 0.0532], ["Ga", 0.333, 0.5016, 0.054], ["Ga", 0.5009, 0.8319, 0.0526], ["Ga", 0.4992, 0.3319, 0.0528], ["Ga", 0.666, 0.6668, 0.0527], ["Ga", 0.8327, 0.9995, 0.0535], ["Ga", 0.668, 0.1671, 0.0532], ["Ga", 0.833, 0.4987, 0.0526], ["Ga", 0.9985, 0.8337, 0.0543], ["Ga", 0.0022, 0.3342, 0.0528], ["N", 0.0, 0.5, 0.0668], ["N", 0.1667, 0.8333, 0.0668], ["N", 0.0, 0.0, 0.0668], ["N", 0.1667, 0.3333, 0.0668], ["N", 0.3333, 0.6667, 0.0668], ["N", 0.3333, 0.1667, 0.0668], ["N", 0.5, 0.5, 0.0668], ["N", 0.6667, 0.8333, 0.0668], ["N", 0.5, 0.0, 0.0668], ["N", 0.6667, 0.3333, 0.0668], ["N", 0.8333, 0.6667, 0.0668], ["N", 0.8333, 0.1667, 0.0668], ["Ga", 0.0, 0.5, 0.1072], ["Ga", 0.1667, 0.8333, 0.1072], ["Ga", 0.0, 0.0, 0.1072], ["Ga", 0.1667, 0.3333, 0.1072], ["Ga", 0.3333, 0.6667, 0.1072], ["Ga", 0.3333, 0.1667, 0.1072], ["Ga", 0.5, 0.5, 0.1072], ["Ga", 0.6667, 0.8333, 0.1072], ["Ga", 0.5, 0.0, 0.1072], ["Ga", 0.6667, 0.3333, 0.1072], ["Ga", 0.8333, 0.6667, 0.1072], ["Ga", 0.8333, 0.1667, 0.1072], ["N", 0.1667, 0.6667, 0.1204], ["N", 0.3333, 1.0, 0.1204], ["N", 0.1667, 0.1667, 0.1204], ["N", 0.3333, 0.5, 0.1204], ["N", 0.5, 0.8333, 0.1204], ["N", 0.5, 0.3333, 0.1204], ["N", 0.6667, 0.6667, 0.1204], ["N", 0.8333, 1.0, 0.1204], ["N", 0.6667, 0.1667, 0.1204], ["N", 0.8333, 0.5, 0.1204], ["N", 0.0, 0.8333, 0.1204], ["N", 1.0, 0.3333, 0.1204], ["Ga", 0.1667, 0.6667, 0.1608], ["Ga", 0.3333, 1.0, 0.1608], ["Ga", 0.1667, 0.1667, 0.1608], ["Ga", 0.3333, 0.5, 0.1608], ["Ga", 0.5, 0.8333, 0.1608], ["Ga", 0.5, 0.3333, 0.1608], ["Ga", 0.6667, 0.6667, 0.1608], ["Ga", 0.8333, 1.0, 0.1608], ["Ga", 0.6667, 0.1667, 0.1608], ["Ga", 0.8333, 0.5, 0.1608], ["Ga", 0.0, 0.8333, 0.1608], ["Ga", 1.0, 0.3333, 0.1608], ["N", 0.0, 0.5, 0.174], ["N", 0.1667, 0.8333, 0.174], ["N", 0.0, 0.0, 0.174], ["N", 0.1667, 0.3333, 0.174], ["N", 0.3333, 0.6667, 0.174], ["N", 0.3333, 0.1667, 0.174], ["N", 0.5, 0.5, 0.174], ["N", 0.6667, 0.8333, 0.174], ["N", 0.5, 0.0, 0.174], ["N", 0.6667, 0.3333, 0.174], ["N", 0.8333, 0.6667, 0.174], ["N", 0.8333, 0.1667, 0.174], ["Ga", 0.0, 0.5, 0.2144], ["Ga", 0.1667, 0.8333, 0.2144], ["Ga", 0.0, 0.0, 0.2144], ["Ga", 0.1667, 0.3333, 0.2144], ["Ga", 0.3333, 0.6667, 0.2144], ["Ga", 0.3333, 0.1667, 0.2144], ["Ga", 0.5, 0.5, 0.2144], ["Ga", 0.6667, 0.8333, 0.2144], ["Ga", 0.5, 0.0, 0.2144], ["Ga", 0.6667, 0.3333, 0.2144], ["Ga", 0.8333, 0.6667, 0.2144], ["Ga", 0.8333, 0.1667, 0.2144], ["N", 0.1667, 0.6667, 0.2276], ["N", 0.3333, 1.0, 0.2276], ["N", 0.1667, 0.1667, 0.2276], ["N", 0.3333, 0.5, 0.2276], ["N", 0.5, 0.8333, 0.2276], ["N", 0.5, 0.3333, 0.2276], ["N", 0.6667, 0.6667, 0.2276], ["N", 0.8333, 1.0, 0.2276], ["N", 0.6667, 0.1667, 0.2276], ["N", 0.8333, 0.5, 0.2276], ["N", 0.0, 0.8333, 0.2276], ["N", 1.0, 0.3333, 0.2276], ["H", 0.3333, 1.0, 0.2487], ["H", 0.1667, 0.1667, 0.2487], ["H", 0.3333, 0.5, 0.2487], ["H", 0.5, 0.8333, 0.2487], ["H", 0.6667, 0.6667, 0.2487], ["H", 0.6667, 0.1667, 0.2487], ["H", 0.8333, 0.5, 0.2487], ["H", 0.0, 0.8333, 0.2487], ["H", 1.0, 0.3333, 0.2487], ["N", 0.6709, 0.8361, 0.6179], ["O", 0.0073, 0.4859, 0.6192], ["Nd", 0.6939, 0.7895, 0.6974], ["O", 0.6634, 0.2479, 0.7359], ["Ta", 0.7417, 0.6807, 0.9318], ["O", 0.3746, 0.8194, 0.6696], ["O", 0.9222, 0.8369, 0.8505], ["Nd", 0.5387, 0.7633, 0.7639], ["O", 0.9852, 0.1607, 0.6594], ["O", 0.5394, 0.394, 0.7165], ["Ta", 0.4804, 0.1225, 0.9448], ["O", 0.8311, 0.1867, 0.7778], ["N", 0.5455, 0.5991, 0.9282], ["O", 0.0348, 0.623, 0.6946], ["Ta", 0.9622, 0.9772, 0.8789], ["O", 0.8795, 0.5326, 0.7503], ["O", 0.3921, 0.2971, 0.8831], ["O", 0.1444, 0.4634, 0.6645], ["O", 0.3686, 0.704, 0.7321], ["Nd", 0.1469, 0.041, 0.6453], ["Nd", 0.3273, 0.435, 0.649], ["O", 0.852, 0.5658, 0.8448], ["N", 0.8978, 0.0842, 0.8587], ["N", 0.6301, 0.2904, 0.9595], ["Nd", 0.8817, 0.0605, 0.8088], ["O", 0.1752, 0.7915, 0.7523], ["Nd", 0.8899, 0.4717, 0.8005], ["O", 0.0095, 0.014, 0.9627], ["O", 0.1345, 0.5618, 0.7832], ["Nd", 0.1172, 0.5621, 0.7321], ["O", 0.7753, 0.5457, 0.9145], ["Ta", 0.8252, 0.9996, 0.6388], ["N", 0.6563, 0.9731, 0.7308], ["N", 0.5065, 0.2105, 0.8451], ["Nd", 0.4308, 0.9367, 0.7156], ["N", 0.4836, 0.1084, 0.9049], ["Nd", 0.3344, 0.3922, 0.9242], ["O", 0.0186, 0.1318, 0.9107], ["O", 0.2141, 0.3632, 0.8416], ["Ta", 0.2313, 0.7941, 0.789], ["O", 0.8389, 0.3303, 0.6651], ["O", 0.3415, 0.9504, 0.852], ["N", 0.5987, 0.5772, 0.8493], ["Nd", 0.6615, 0.0777, 0.875], ["O", 0.8803, 0.1786, 0.9632], ["Nd", 0.1056, 0.7679, 0.8568], ["O", 0.9369, 0.3136, 0.7233], ["Ta", 0.7782, 0.1716, 0.741], ["N", 0.4263, 0.8522, 0.795], ["Ta", 0.2358, 0.0934, 0.7706], ["Ta", 0.1608, 0.5996, 0.9353], ["Nd", 0.7975, 0.4537, 0.7021], ["O", 0.7316, 0.0608, 0.92], ["O", 0.354, 0.282, 0.7826], ["O", 0.522, 0.6715, 0.6623], ["Ta", 0.3647, 0.1097, 0.8758], ["O", 0.7175, 0.7308, 0.7413], ["N", 0.007, 0.5064, 0.9591], ["Nd", 0.6218, 0.1856, 0.6427], ["O", 0.502, 0.9803, 0.9623], ["O", 0.3216, 0.1655, 0.6181], ["Nd", 0.5869, 0.3796, 0.7623], ["O", 0.2976, 0.3583, 0.9696], ["O", 0.9726, 0.9967, 0.6145], ["N", 0.1549, 0.0002, 0.884], ["N", 0.3104, 0.0946, 0.733], ["N", 0.4877, 0.1369, 0.6837], ["Nd", 0.0308, 0.3196, 0.8717], ["Nd", 0.7083, 0.6348, 0.6367], ["O", 0.992, 0.3631, 0.8249], ["Ta", 0.1957, 0.4997, 0.8168], ["O", 0.7184, 0.8197, 0.8104], ["O", 0.6776, 0.3838, 0.6178], ["N", 0.3181, 0.6752, 0.9583], ["O", 0.7299, 0.5942, 0.6794], ["O", 0.282, 0.239, 0.676], ["Nd", 0.1451, 0.6694, 0.6524], ["O", 0.1471, 0.7408, 0.9147], ["Nd", 0.8243, 0.3252, 0.9339], ["O", 0.8624, 0.8771, 0.663], ["Nd", 0.4958, 0.7665, 0.8373], ["N", 0.3079, 0.0968, 0.9581], ["O", 0.8237, 0.3217, 0.8861], ["Nd", 0.1088, 0.9202, 0.9324], ["N", 0.8572, 0.8586, 0.911], ["Ta", 0.9812, 0.322, 0.644], ["O", 0.1676, 0.4616, 0.9119], ["O", 0.1467, 0.3303, 0.6178], ["Nd", 0.6763, 0.4282, 0.8751], ["Nd", 0.9073, 0.7551, 0.7638], ["O", 0.3431, 0.675, 0.6196], ["O", 0.3872, 0.5606, 0.805], ["Nd", 0.5251, 0.8125, 0.9287], ["Ta", 0.8654, 0.0262, 0.9394], ["O", 0.5343, 0.8431, 0.882], ["O", 0.6259, 0.025, 0.8288], ["N", 0.7265, 0.5675, 0.7945], ["N", 0.2938, 0.9969, 0.7964], ["Ta", 0.7587, 0.6736, 0.828], ["O", 0.496, 0.505, 0.6164], ["N", 0.8286, 0.167, 0.6193], ["O", 0.5965, 0.2208, 0.7925], ["N", 0.0416, 0.015, 0.7769], ["Ta", 0.4859, 0.0701, 0.8153], ["Ta", 0.4994, 0.8157, 0.6417], ["O", 0.6657, 0.9665, 0.6633], ["O", 0.1311, 0.832, 0.6216], ["O", 0.8585, 0.6941, 0.9625], ["O", 0.0493, 0.7304, 0.8075], ["Ta", 0.4008, 0.2203, 0.7023], ["Nd", 0.4137, 0.3769, 0.8286], ["N", 0.7169, 0.8555, 0.958], ["O", 0.5005, 0.9697, 0.6182], ["N", 0.2257, 0.6449, 0.8396]]}, "definitions": "The barrier for holes is the channel's valence edge less the insulator's, and that for electrons is the insulator's conduction edge less the channel's. By our own rule, the glass's valence edge passes over one filled level for every 20 anions, which in oxides usually puts it 0.2 to 0.7 eV under the highest, and with nitrogen can put it further. Its conduction edge passes over up to as many empty levels that are spread over fewer than ten atoms.", "run_times": ["r²SCAN and HSE06 on the channel's crystal in our DFT code (4 atoms): 11 s on 16 vCPUs (Intel Xeon).", "melt, quench and vibrations of the glass with PET-MAD, 6 runs (93 atoms): 1,713 to 1,900 s each on 4 vCPUs (AMD EPYC).", "r²SCAN relaxation of the glass in our DFT code, 6 runs (93 atoms): 199 to 787 s each on 16 vCPUs (AMD EPYC, Intel Xeon).", "levels of the glass in our DFT code, once with HSE06 and twice with dielectric-dependent PBE0, 6 runs (93 atoms): 204 to 430 s each on 16 vCPUs (AMD EPYC, Intel Xeon).", "melt and quench of the insulator on the channel with PET-MAD, 10 runs (282 atoms): 1,299 to 1,952 s each on 16 vCPUs (AMD EPYC).", "r²SCAN relaxation of the stack in our DFT code, 10 runs (372 atoms): 650 to 1,608 s each on 16 vCPUs (AMD EPYC, Intel Xeon)."]}